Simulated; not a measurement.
{"formula": "Cu(HSeO3)2·2H2O", "space_group": "P2_1/c", "property": "band gap and magnetic moments under pressure", "method": {"name": "r²SCAN+rVV10, from cells of slightly less and more volume with the shape and atoms relaxed, at 0 K", "program": "dft", "known_error": "In our tests of r²SCAN on nine mostly stiff crystals without moments, the gap's dE/d ln V was on average 1.0 eV from the measured one and its dE/dP 7 meV per GPa, though a soft crystal's error per GPa can be many times that, and those tests say nothing of a magnet's slopes."}, "notes": ["Its molecules, chains or layers are only weakly bound to one another, so the modulus, and any slope per GPa, is rough.", "The remaining notes are on the crystal's structure and ground state.", "Without a U, the gap in r²SCAN+rVV10 of a compound with moments on an open d shell can be several times too narrow.", "r²SCAN+rVV10 can choose the wrong magnetic order, or give one to a crystal that really has none."], "caution": "Some of these results are doubtful; see the notes after them.", "structure": {"cell": {"a": 6.176, "b": 6.095, "c": 9.068, "beta": 91.03}, "sites": [["Cu", "2a", 0, 0, 0], ["H", "4e", 0.2288, 0.0397, 0.4651], ["H", "4e", 0.3533, 0.199, 0.5719], ["H", "4e", 0.4109, 0.2309, 0.8375], ["Se", "4e", 0.2389, 0.7263, 0.2413], ["O", "4e", 0.1045, 0.5399, 0.6996], ["O", "4e", 0.208, 0.7215, 0.4264], ["O", "4e", 0.2753, 0.1917, 0.477], ["O", "4e", 0.5085, 0.668, 0.7488]], "relaxed_in": "r²SCAN+rVV10", "starting_structure": "a calculated one from the Materials Project"}, "values": {"gap_slope_with_pressure_meV_per_GPa": -9.8, "gap_slope_with_log_volume_eV": 0.31, "least_direct_gap_slope_with_log_volume_eV": 0.6, "log_moment_slope_with_log_volume": -0.05, "hydrostatic_bulk_modulus_GPa": 31.4}, "ground_state": {"method": "r²SCAN+rVV10", "program": "dft", "energy_above_hull_meV_per_atom": 0, "band_gap_eV": 1.9, "magnetic_order": "antiferromagnetic"}, "notes_on_the_results": {"notes": ["With 2% less and more volume (steps of 0.02 in ln V), and the shape and atoms relaxed, in the same magnetic order, the pressure changes by +0.67 and −0.59 GPa, which is a bulk modulus of 31.4 GPa. Each 1% of volume changes a by 0.44%, b by 0.35% and c by 0.21%, and the angles too.", "The r²SCAN+rVV10 gap changes by −6 meV when squeezed and by +6 meV when stretched, so dE/d ln V is 0.31 eV and dE/dP is −9.8 meV per GPa.", "The least direct gap changes by −16 meV when squeezed and by +8 meV when stretched, so its dE/d ln V is 0.60 eV and its dE/dP is −19.2 meV per GPa. The two sides differ, so that slope is rough.", "The integral of the spin density's size, which is 0.06 μB per atom, changes by +0.11% when squeezed and by −0.11% when stretched, so d ln m/d ln V is −0.05.", "A slope of under 1 eV in the volume is within the method's error, so even its sign is unsure."]}, "run_times": {"this_property": ["r²SCAN+rVV10 relaxation in a fixed cell, 9 runs (34 atoms, 120 k-points, spin-polarised): from 48 s (2 steps) to 2.6 min (8 steps) on 16 vCPUs (AMD EPYC), summing to 15 min.", "r²SCAN+rVV10 single point with band energies, 3 runs (34 atoms, 120 k-points, bands at 70 k-points, spin-polarised): 23 to 53 s each on 16 vCPUs (AMD EPYC), summing to 2.0 min.", "Together these used 4.6 vCPU-hours."]}}